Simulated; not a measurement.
{"formula": "CsPaI6", "space_group": "R-3m", "property": "spin–orbit splittings at the band edges", "method": {"name": "r²SCAN with spin–orbit coupling", "program": "dft", "known_error": "In our tests on 11 semiconductors with no atom heavier than tellurium, r²SCAN's split-off energies were typically 5% under the measured ones (in Carrier and Wei, arXiv:cond-mat/0403409), while its gaps are usually too narrow, and its spin splittings have had only one test against measurement (Sakano et al., arXiv:1205.3005)."}, "notes": ["The bands, and so the gap, were made self-consistent with spin–orbit coupling, with no atom moved.", "The crystal has an inversion, which with time reversal keeps every level twofold, so no band's spins are split.", "Coordinates of k are in the reciprocal axes of the conventional cell.", "The remaining notes are on the crystal's structure and ground state.", "Few compounds of Pa have been made, so a missing competing phase is likelier than usual.", "Where empty 5f levels set the gap, that in r²SCAN+rVV10 can be far narrower than a hybrid functional's, and we haven't tested it against measurement.", "With spin–orbit coupling a gap in r²SCAN+rVV10 is usually too narrow, so it needn't be nearer the real one than the gap without."], "structure": {"cell": {"a": 11.3, "c": 10.281}, "sites": [["Cs", "3a", 0, 0, 0], ["Pa", "3b", 0, 0, 0.5], ["I", "18h", 0.1224, 0.8776, 0.6647]], "relaxed_in": "r²SCAN+rVV10", "starting_structure": "a calculated one from the Alexandria database"}, "values": {"r²SCAN_gap_without_the_coupling_eV": 1.24, "r²SCAN_gap_with_the_coupling_eV": 1.1, "valence_top_at": "Γ", "conduction_bottom_at": "Γ", "valence_spin_splitting_meV": 0, "valence_spin_splitting_coefficient_α_eV_Å": 0, "conduction_spin_splitting_meV": 0, "conduction_spin_splitting_coefficient_α_eV_Å": 0}, "ground_state": {"method": "r²SCAN+rVV10", "program": "dft", "energy_above_hull_meV_per_atom": 0, "magnetic_order": "none"}, "notes_on_the_results": {"notes": ["Without the coupling, the conduction edge at the zone-boundary point k = (0, 1, 0.5) has three levels within 254 meV. With it, the second pair of levels there lies 286 meV higher than the first, and the third 394 meV higher. The closest fit to one threefold level has a split-off energy of 244 meV. That doesn't count as a value, since they may be unrelated f levels of Pa.", "Without the coupling, the valence edge isn't a threefold level that lies clear of the other bands, so it gets no split-off energy.", "The remaining notes are on the crystal's structure and ground state.", "The crystal's relaxation began in space group C2/m with 8 atoms in the primitive cell, and ended within 0.03 Å of the higher symmetry of space group R-3m."]}, "run_times": {"this_property": ["r²SCAN single point, 2 runs (8 atoms): 15 s (3×3×3 k-mesh) and 34 s (96 k-points) on 4 vCPUs (Intel Xeon).", "r²SCAN single point with band energies, 2 runs (8 atoms, 3×3×3 k-mesh): 18 s (bands at 20 k-points) and 44 s (bands at 67 k-points) on 4 vCPUs (Intel Xeon).", "r²SCAN+SOC single point with band energies (8 atoms, 3×3×3 k-mesh, with a search for the band edges over many further k-points): 9 s on 16 vCPUs (AMD EPYC).", "Together these used 9.8 vCPU-minutes."]}}